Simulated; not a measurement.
{"formula": "Na2LiSnBr6", "space_group": "R3", "property": "refractive index and optical absorption", "method": {"name": "r²SCAN+rVV10 by independent particles, moved to HSE06's gap, without excitons, local fields, phonons or spin–orbit coupling", "program": "dft", "known_error": "We have no test on magnets, and in our tests on 54 other crystals with direct gaps over 1.2 eV, it missed the refractive index measured below the gap by 3% on average."}, "notes": ["The onsets share the error of HSE06's gap. We have no test on such magnets, and in our tests on 44 magnetic insulators of 3d metals HSE06 missed the measured gap by 0.7 eV on average.", "The remaining notes are on the crystal's structure and ground state.", "r²SCAN+rVV10 can choose the wrong magnetic order, or give one to a crystal that really has none."], "caution": "Some of these results are doubtful; see the notes after them.", "structure": {"cell": {"a": 6.988, "c": 20.647}, "sites": [["Na", "3a", 0, 0, 0], ["Na", "3a", 0, 0, 0.4972], ["Li", "3a", 0, 0, 0.6697], ["Sn", "3a", 0, 0, 0.3221], ["Br", "9b", 0.0042, 0.3574, 0.0716], ["Br", "9b", 0.0073, 0.6688, 0.2508]], "relaxed_in": "r²SCAN+rVV10", "starting_structure": "a calculated one from the Alexandria database"}, "values": {"refractive_index_at_long_wavelengths": 1.98, "electronic_permittivity": 3.93, "refractive_index_at_589_nm": 2.06, "refractive_index_at_589_nm_by_polarisation": {"across c": 2.09, "along c": 2.0}, "birefringence_at_long_wavelengths": 0.028, "birefringence_at_589_nm": 0.086, "abbe_number": null, "onset_of_direct_absorption_at_1_per_μm_eV": 0.88, "onset_above_band_gap_eV": 0.08, "onset_of_direct_absorption_at_10_per_μm_eV": 3.46, "direct_absorption_at_589_nm_per_μm": 0, "efficiency_of_an_ideal_solar_cell_0.5_μm_thick_by_direct_absorption_percent": 2.8}, "ground_state": {"method": "r²SCAN+rVV10", "program": "dft", "energy_above_hull_meV_per_atom": 63, "magnetic_order": "antiferromagnetic"}, "notes_on_the_results": {"notes": ["Every transition is moved up by 0.46 eV, which makes the least direct gap 0.88 eV, as in HSE06. The band gap in HSE06 is 0.79 eV, and without phonons nothing is absorbed between the two.", "The transition across r²SCAN+rVV10's least direct gap is weak: its Kane energy 2|p|²/m is 0.05 eV, as a mean over polarisations (0.00 across c and 0.14 along c). The first transition at that point whose mean Kane energy is 1 eV or more lies 1.69 eV higher.", "Up to 8 eV, the mean ε₂, smoothed by 0.1 eV, has peaks of 1.2 at 2.8 eV, 4.6 at 4.5 eV, 3.3 at 4.9 eV and 7.0 at 6.9 eV.", "The mean index rises by 0.3719 from 656 to 486 nm, for an Abbe number of 2.9, which doesn't count, since the crystal absorbs at or near those wavelengths.", "Sunlight (AM1.5G) offers 54.9 mA/cm² above the band gap of 0.79 eV, of which a film 500 nm thick on a mirror, with no reflection at its front, absorbs 6.7 by direct transitions. With only the radiative loss of a perfect absorber with that gap, a film's efficiency would be 2.8%. That is as uncertain as the absorption near the edge.", "The shift exceeds the gap that it corrects, so the strength of the absorption near the edge is uncertain. Where that absorption is strong, the index is uncertain too, even at long wavelengths. In a magnet one shift for all transitions is crude, and those within an ion's own shell, which colour many such crystals, are missing.", "The remaining notes are on the crystal's structure and ground state.", "In r²SCAN+rVV10, a gap as narrow as this crystal's is often half the real one, or less.", "By the formula's charges, its Sn has a partly filled s shell, so in the real crystal those ions may split into two valences, and have no moments. In our tests the lowest forms of BaBiO₃, SrBiO₃ and BiO₂ had two Bi sites and no moments."]}, "run_times": {"this_property": ["HSE06 single point with band energies (20 atoms, 16 k-points, bands at 5 k-points, spin-polarised): 2.4 min on 16 vCPUs (Intel Xeon).", "r²SCAN+rVV10 single point with independent-particle optics (20 atoms, 81 k-points, 180 bands, k·p interpolation between the k-points, spin-polarised): 2.3 min on 16 vCPUs (Intel Xeon).", "r²SCAN+rVV10 single point with independent-particle optics (20 atoms, 81 k-points, 1 k-point for the optics, 26 empty bands, spin-polarised): 1.8 min on 16 vCPUs (Intel Xeon).", "Together these used 1.7 vCPU-hours."]}}